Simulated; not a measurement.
{"formula": "Zr4Co2In3Ga2", "space_group": "P2/m", "property": "altermagnetism and spin splitting", "method": {"name": "r²SCAN", "program": "dft", "known_error": "Its classing of a given order agreed with a second analysis for all 137 antiferromagnets in our tests, so it is as sure as the calculated order and structure."}, "notes": ["In the calculated order, spins are opposed in all of the Co–Co pairs at 2.61 Å and in none at 3.25 Å. The real crystal's pattern can be another.", "The remaining notes are on the crystal's structure and ground state.", "r²SCAN puts the magnetic metals Cr, Fe and Co too low in energy beside many of their compounds, so one that has been made can seem unstable, most of all where that element is among its competing phases.", "r²SCAN can give a metal moments that are too large, or that the real one lacks, and can choose the wrong order."], "values": {"is_altermagnet": false, "largest_spin_moment_within_a_sphere_μB": 1.02}, "structure": {"cell": {"a": 7.351, "b": 3.248, "c": 8.814, "beta": 92.67}, "sites": [["Zr", "2m", 0.2942, 0, 0.5702], ["Zr", "2m", 0.3344, 0, 0.1364], ["Co", "2n", 0.4311, 0.5, 0.3609], ["In", "1b", 0, 0.5, 0], ["In", "2n", 0.0516, 0.5, 0.3297], ["Ga", "2n", 0.3405, 0.5, 0.8528]], "relaxed_in": "r²SCAN", "starting_structure": "a calculated one, made by putting other elements into a structure from the Materials Project or the Crystallography Open Database and relaxing it with the learned potential PET-OMat"}, "ground_state": {"method": "r²SCAN", "program": "dft", "energy_above_hull_meV_per_atom": 47, "magnetic_order": "antiferromagnetic"}, "notes_on_the_results": {"notes": ["It isn't an altermagnet, since a translation takes one spin's atoms to the other's, which makes the two spins' bands the same at every k-point. None of the orders that were searched is one."]}}